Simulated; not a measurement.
{"formula": "CuCr4TiSe8", "space_group": "F-43m", "property": "piezoelectric response", "method": {"name": "r²SCAN+U (U = 1 eV on Cr and 1.4 eV on Ti), from the Berry phases and stresses of strained cells, the Born charges and the vibrations at Γ, at 0 K, with those charges from Berry phases, and with the electronic permittivity in HSE06, in its magnetic order and averaged over that order's domains", "program": "dft", "known_error": "In our tests of r²SCAN on three crystals like wurtzite, d₃₃ was 2 to 20% from the measured one, and a soft crystal's coefficients, or those whose electrons' and atoms' parts largely cancel, can be much further off; none of those tests was on a magnet or was in r²SCAN+U."}, "notes": ["The coefficients are the independent ones of one structural domain, in Voigt's notation, with x along a and y in the plane of a and b. e is for a held strain, and d for a free crystal. Both change sign in the inverted crystal.", "HSE06, or a U, can also open a gap in a crystal that is really a metal, and an insulator's response then doesn't apply to it.", "The remaining notes are on the crystal's structure and ground state.", "Without a U, r²SCAN can turn an insulating sulfide or selenide with moments into a metal, as r²SCAN did GaV₄S₈ in our tests, though most such metals had no gap in HSE06 either.", "r²SCAN can give a metal moments that are too large, or that the real one lacks, and can choose the wrong order."], "caution": "Some of these results are doubtful; see the notes after them.", "values": {"largest_longitudinal_e_C_per_m2": 0.3, "largest_longitudinal_d_pC_per_N": 4.5, "largest_shear_d_pC_per_N": 7.8, "size_of_hydrostatic_d_pC_per_N": 0.0, "largest_longitudinal_g_mV_m_per_N": 31.3, "largest_thickness_coupling_k2_percent": 0.5, "largest_shear_thickness_coupling_k2_percent": 1.4, "largest_clamped_film_e31f_C_per_m2": 0.29, "largest_harvesting_figure_GPa": 0.59, "e_C_per_m2": {"e14": 0.26}, "d_pC_per_N": {"d14": 7.8}, "elastic_constants_GPa": {"C11": 107, "C12": 60.4, "C44": 33.0}}, "structure": {"cell": {"a": 10.553}, "sites": [["Cu", "4a", 0, 0, 0], ["Cr", "16e", 0.6283, 0.6283, 0.6283], ["Ti", "4c", 0.25, 0.25, 0.25], ["Se", "16e", 0.384, 0.384, 0.384], ["Se", "16e", 0.867, 0.867, 0.867]], "relaxed_in": "r²SCAN", "starting_structure": "a calculated one from the Open Quantum Materials Database"}, "ground_state": {"method": "r²SCAN", "program": "dft", "energy_above_hull_meV_per_atom": 33, "magnetic_order": "ferromagnetic"}, "notes_on_the_results": {"notes": ["Those differ slightly, which adds to the error of any difference between the runs, and can by itself fail a check.", "In r²SCAN the gap is under 0.3 eV, so the crystal was relaxed again in r²SCAN+U, with a U of 1 eV on Cr and 1.4 eV on Ti. These results are for that crystal, and the structure that is given is the one from which it began. The new cell is 1.4% larger, and its gap on the k-mesh is 0.50 eV.", "Perturbation theory here doesn't take r²SCAN with spin, so the electronic permittivity, on which k² and g rest in part, is HSE06's. The DFT code puts the error of ε∞ from its k-points at 0.25, or 2.1% of its mean, which is within the 5% that we allow. In our tests HSE06's electronic permittivity was 5% below the measured one in MnO, and 7 to 25% below PBEsol+U's in four oxides.", "The longitudinal e is largest in size along [111], at +0.30 C/m². Of that, −0.14 comes from the electrons with the atoms held, and +0.44 from the atoms' shifts.", "A plate's most nearly longitudinal thickness vibration has a coupling k² of up to 0.5%, with the plate's normal along [111]. Along it, the static permittivity with the cell held is 16.1, and the stiffness against stretching is 120 GPa. A shear thickness vibration's k² is up to 1.4%, with the normal along [110]. Its motion is along (x, y, z) = (0.00, 0.00, 1.00), with an e of 0.26 C/m² in size and a stiffness at zero field of 33.0 GPa. The static permittivity along that normal is 16.1.", "In a film that its substrate holds in the plane, the transverse coefficient e₃₁,f, which is the charge on its faces for a stretch in the plane, is up to 0.29 C/m² in size, with the film's normal along (x, y, z) = (0.52, 0.52, 0.68). With that normal, e₃₁,f is −0.29 C/m² for a stretch along (x, y, z) = (0.71, −0.71, 0.00), against −0.24 for one across that. Of the −0.29, +0.14 comes from the electrons with the atoms held, and −0.43 from the atoms' shifts. The harvesting figure e₃₁,f²/ε is up to 0.59 GPa, with the normal along (x, y, z) = (0.52, 0.52, 0.67), where the film's relative permittivity is 16.2.", "In size, the largest longitudinal d is 4.5 pC/N, along [111]. The largest voltage coefficient g of a plate with electrodes on its faces, which is d over the free crystal's permittivity, both along its normal, is 31.3 mV m/N, along [111]. The largest shear coefficient of any cut is 7.8 pC/N in size, with the field along [001], and the shear in the plane normal to the field. The crystal isn't polar, so an equal pressure on all sides gives no polarisation.", "A run warned that its k-mesh is coarse for the Berry phase, since the states at two neighbouring points overlap by only 0.75. So e and the figures that follow from it may be off, by an amount that we haven't tested.", "The crystal has no gap in r²SCAN, and a separate run found one of 0.85 eV in HSE06. That gap is from a start with the d or f orbitals filled another way, which ends 22 meV per atom below the usual start, with no atom moved. A run from such a start needn't keep the magnetic order.", "For comparison, the crystal was relaxed again and calculated wholly in PBEsol, with a U of 2.8 eV on Cr and 4 eV on Ti. Against the new cell's, its volume there is 1.7% smaller. Its gap on the k-mesh is then 0.43 eV. That gives a largest longitudinal e of 0.34 C/m² and d of 6.2 pC/N. That relaxation, and any run in PBEsol with phonons or Berry phases, count in this record's times, but not in its values.", "The remaining notes are on the crystal's structure and ground state.", "The Ti ions lie on a symmetry axis and, by a rough count from the net moment, may have their d level partly filled, and no run started from a Jahn–Teller distortion that alternates from ion to ion. So r²SCAN could have missed a gap that needs such a distortion, or an order of the orbitals or charges.", "The ground state's Fermi level lies about 0.3 eV above a gap of about 0.4 eV, with 1 electron between them for every 14 atoms."]}, "run_times": {"this_property": ["r²SCAN+U single point, 3 runs (14 atoms, 3×3×3 k-mesh, spin-polarised): 68 s to 2.1 min each on 4 vCPUs (Intel Xeon), summing to 5.2 min.", "r²SCAN+U search for the lowest filling of the orbitals, 2 runs (14 atoms, 2×2×2 k-mesh, spin-polarised, light settings): 29 s to 3.6 min each on 4 vCPUs (Intel Xeon).", "r²SCAN+U single point, 10 runs (14 atoms, spin-polarised): from 16 s (16 k-points, light settings) to 95 s (128 k-points) on 4 vCPUs (Intel Xeon), summing to 5.8 min.", "r²SCAN+U relaxation, 3 runs (14 atoms, spin-polarised): from 26 s (5×5×5 k-mesh, 2 steps) to 60 s (4×4×4 k-mesh, 6 steps) on 16 vCPUs (Intel Xeon), summing to 1.9 min.", "r²SCAN+U single point with band energies, 3 runs (14 atoms, 5×5×5 k-mesh, spin-polarised): from 36 s (bands at 30 k-points) to 44 s (bands at 61 k-points) on 16 vCPUs (Intel Xeon), summing to 2.0 min.", "r²SCAN+U finite-difference Γ-point phonons with their ground state (14 atoms, 5×5×5 k-mesh, spin-polarised): 9.3 min on 16 vCPUs (Intel Xeon).", "r²SCAN+U single point with Berry-phase polarisation (14 atoms, 5×5×5 k-mesh, spin-polarised): 78 s on 4 vCPUs (Intel Xeon).", "r²SCAN+U single point with Berry-phase polarisation, 21 runs (14 atoms, spin-polarised): from 38 s (6×6×6 k-mesh) to 2.4 min (5×5×5 k-mesh) on 16 vCPUs (Intel Xeon), summing to 27 min.", "HSE06 single point (14 atoms, 3×3×3 k-mesh, spin-polarised): 3.9 min on 16 vCPUs (Intel Xeon).", "HSE06 DFPT permittivity and Born charges with their ground state (14 atoms, 3×3×3 k-mesh, 6×6×6 k-mesh for the field's response in a reduced basis, 2×2×2 k-mesh for the exact exchange in that response, spin-polarised): 60 min on 32 vCPUs (Intel Xeon).", "PBEsol+U single point, 13 runs (14 atoms, spin-polarised): from 12 s (16 k-points, light settings) to 61 s (128 k-points) on 4 vCPUs (Intel Xeon), summing to 6.0 min.", "PBEsol+U search for the lowest filling of the orbitals, 2 runs (14 atoms, 2×2×2 k-mesh, spin-polarised, light settings): 22 to 56 s each on 4 vCPUs (Intel Xeon).", "PBEsol+U relaxation, 2 runs (14 atoms, spin-polarised): 33 s (5×5×5 k-mesh, 2 steps) and 36 s (75 k-points, 6 steps) on 16 vCPUs (Intel Xeon).", "PBEsol+U single point with band energies (14 atoms, 5×5×5 k-mesh, bands at 61 k-points, spin-polarised): 57 s on 16 vCPUs (Intel Xeon).", "PBEsol+U single point with band energies, 2 runs (14 atoms, 5×5×5 k-mesh, spin-polarised): 77 s (bands at 21 k-points) and 84 s (bands at 15 k-points) on 4 vCPUs (Intel Xeon).", "PBEsol+U DFPT Γ-point phonons, permittivity and Born charges with their ground state (14 atoms, 5×5×5 k-mesh, 7×7×7 k-mesh for the density and further k-points of its own for the field's response, spin-polarised): 9.1 min on 32 vCPUs (Intel Xeon).", "PBEsol+U single point with Berry-phase polarisation (14 atoms, 6×6×6 k-mesh, spin-polarised): 80 s on 4 vCPUs (Intel Xeon).", "PBEsol+U single point with Berry-phase polarisation, 4 runs (14 atoms, 6×6×6 k-mesh, spin-polarised): 38 s to 1.8 min each on 16 vCPUs (Intel Xeon), summing to 4.7 min.", "Together these used 52 vCPU-hours."]}}